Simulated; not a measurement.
{"conductor": "CoSi2 (fluorite)", "boundary": "Σ11 (113)[1-10] symmetric tilt boundary", "disorientation_deg": 50.5, "guest": "Sn in place of Co", "series": ["The resistance that guests add to the Σ11 (113)[1-10] symmetric tilt boundary of CoSi2 (fluorite)", "The resistance that Sn adds to conductors' grain boundaries"], "method": "Landauer transmission at zero bias between two semi-infinite perfect crystals, from plane-wave PAW DFT in our DFT code, in r²SCAN, PBEsol and LAK (the meta-GGA of Lebeda, Aschebrock and Kümmel), all on one structure. The junction's potential comes from a slab of 181 atoms, with about 15 Å or more of each crystal, k-points that span 38 Å or more, a Gaussian smearing of 0.1 eV and no search for lower electronic states. Each crystal's potential comes from a bulk run of its own. The plane waves fade out smoothly around 510 eV in r²SCAN, 390 eV in PBEsol and 570 eV in LAK. The conductance per area, G, is averaged over the electrons' energies at 300 K, with the atoms at rest, and is summed over 402 inequivalent k-points in r²SCAN, which the program refined. With G₁ and G₂ the perfect crystals' ballistic conductances, the specific resistance is 1/G − (1/G₁ + 1/G₂)/2, a formula that takes the arriving electrons' directions to be randomised. 1 fΩ m² is 10⁻¹⁵ Ω m². Those sizes and methods are of the cell with 2.13 guests per nm². The clean boundary has the same cutoffs, in its own repeat.", "structure_found_by": "The clean boundary is flat, ordered and at 0 K. 2,272 trials on interatomic potentials, ranked by the learned potential PET-MAD, proposed its forms, at the crystal's own composition. r²SCAN relaxed the best in a periodic bicrystal, whose boundaries are about 12 Å apart, and this is the lowest that ended soundly, or the simplest that ties with it. It was then set between two perfect crystals at r²SCAN's lattice, which were held at the offset of that bicrystal's grains, and r²SCAN relaxed the 18 Å between them again, in a slab with about 7 Å or more of each. At 1.07 guests per nm², a learned potential proposed the guest's sites, r²SCAN relaxed 8 of them, and the lowest sound one was taken. Each denser cell starts from that site in a smaller repeat, with no new search, so it needn't be the lowest form at its coverage, and whether it would form wasn't calculated. Every cell was relaxed as a bicrystal with guests at one of its two boundaries, whose grains could part and slide, and then between perfect crystals as the clean one was. The guests are an ordered array, and not a random one. The dilute guest had no moment over 0.1 μB, so no cell has spin.", "tests": "On 15 ordered grain boundaries in 11 conductors, 25 Å of each crystal in the slab changed the resistance by at most 0.5%. Relaxing a region about 10 Å thicker around each of those boundaries changed its resistance by at most 2%. As a second code, SIESTA with TBtrans repeated 200 of our smaller ordered boundaries in PBEsol, on the same structures and by the same formula. Of those, 95 had a guest, and 183 were drawn at random. It gave no result on 2 more. Our DFT code's whole resistance differed from SIESTA's by a median 1.3%, and by at most 20%. In seven null tests, in which the guest was the host's own atom in a shaken supercell, the resistance came within 1.5% of the clean boundary's, and our margin for a real change is twice that. Without the refined run, what the guests add in the main method moved by a median 0.2% of the clean boundary's resistance, and by at most 3%, in 51 cells of 19 cases. A null test at copper's coherent twin was then 3.6% off, so without that run the margin is 7% at a boundary that reflects under a tenth.", "lab_check": "We found no usable measurement of what a known amount of an impurity adds to a boundary's resistance. On elemental metals' clean boundaries this method missed its lab check, as in earlier studies, since real polycrystals resisted up to several times as much.", "the_dilute_site": {"about": "In r²SCAN, PBEsol and RPBE, on r²SCAN's structures, scaled to each method's lattice, at a fixed length and at 0 K. A negative energy favours the boundary over the guest's lowest such site in the bulk. That form was also relaxed in a larger cell, of 324 sites, and these energies count from there. In 20 tests, twice the area moved such an energy by about 0.04 eV on average (3 to 6% of the mean size), and by 0.2 eV at most. The lab check above isn't of these energies.", "sort": "in place of Co", "distance_from_the_boundary's_plane_A": 0.01}, "by_coverage": [{"guests_per_nm2": 1.07, "guests'_spacing_along_their_rows_and_between_those_A": [8.4, 11.1], "doubts": ["Some of these results are doubtful; see the notes after them."], "results": {"r²SCAN": {"specific_resistance_fOhm_m2": 2.52, "conductance_per_fOhm_m2": 0.2655, "perfect_crystal's_ballistic_conductance_per_fOhm_m2": 0.801, "percent_of_channels_reflected": 66.9, "program's_estimate_of_the_k_sum's_error_in_the_conductance_percent": 0.5}, "PBEsol": {"specific_resistance_fOhm_m2": 2.34, "conductance_per_fOhm_m2": 0.2797, "perfect_crystal's_ballistic_conductance_per_fOhm_m2": 0.811, "percent_of_channels_reflected": 65.5, "program's_estimate_of_the_k_sum's_error_in_the_conductance_percent": 0.5}, "LAK": {"specific_resistance_fOhm_m2": 2.68, "conductance_per_fOhm_m2": 0.254, "perfect_crystal's_ballistic_conductance_per_fOhm_m2": 0.794, "percent_of_channels_reflected": 68.0, "program's_estimate_of_the_k_sum's_error_in_the_conductance_percent": 0.5}}, "clean_boundary's_specific_resistance_fOhm_m2": {"r²SCAN": 1.99, "PBEsol": 1.87, "LAK": 2.06}, "added_resistance_fOhm_m2": {"r²SCAN": 0.53, "PBEsol": 0.47, "LAK": 0.62}, "added_as_percent_of_the_clean": {"r²SCAN": 27, "PBEsol": 25, "LAK": 30}, "agreement": "All 3 methods with a value have it raise the resistance, by 25% to 30%.", "in_r²SCAN": {"guest's_neighbours_within_1.25_times_its_shortest_bonds_A": {"Si": [2.58, 2.73, 2.74, 2.75, 2.76, 2.76, 2.87, 2.9, 2.96], "Co": [2.64]}, "widening_over_the_clean_boundary_A": 0.15, "grains'_slide_from_the_start_A": 0.03, "largest_change_in_a_distance_under_3.5_A_from_the_start_A": 0.04, "guest's_Bader_charge_e": "left out, as the program doubted its basins"}, "notes_on_the_results": {"doubts": ["In r²SCAN and PBEsol and LAK this cell or the clean one lacks the second, refined self-consistent run, so their difference is less sure."]}}, {"guests_per_nm2": 2.13, "guests'_spacing_along_their_rows_and_between_those_A": [6.5, 7.2], "doubts": ["Some of these results are doubtful; see the notes after them."], "results": {"r²SCAN": {"specific_resistance_fOhm_m2": 2.49, "conductance_per_fOhm_m2": 0.2674, "perfect_crystal's_ballistic_conductance_per_fOhm_m2": 0.802, "percent_of_channels_reflected": 66.7, "program's_estimate_of_the_k_sum's_error_in_the_conductance_percent": 0.6}, "PBEsol": {"specific_resistance_fOhm_m2": 2.35, "conductance_per_fOhm_m2": 0.2792, "perfect_crystal's_ballistic_conductance_per_fOhm_m2": 0.81, "percent_of_channels_reflected": 65.5, "program's_estimate_of_the_k_sum's_error_in_the_conductance_percent": 0.6}, "LAK": {"specific_resistance_fOhm_m2": 2.63, "conductance_per_fOhm_m2": 0.2572, "perfect_crystal's_ballistic_conductance_per_fOhm_m2": 0.796, "percent_of_channels_reflected": 67.7, "program's_estimate_of_the_k_sum's_error_in_the_conductance_percent": 0.6}}, "clean_boundary's_specific_resistance_fOhm_m2": {"r²SCAN": 1.99, "PBEsol": 1.87, "LAK": 2.06}, "added_resistance_fOhm_m2": {"r²SCAN": 0.51, "PBEsol": 0.47, "LAK": 0.57}, "added_as_percent_of_the_clean": {"r²SCAN": 26, "PBEsol": 25, "LAK": 28}, "agreement": "All 3 methods with a value have it raise the resistance, by 25% to 28%.", "in_r²SCAN": {"guest's_neighbours_within_1.25_times_its_shortest_bonds_A": {"Si": [2.54, 2.73, 2.74, 2.74, 2.75, 2.8, 2.91, 2.96, 3.02], "Co": [2.7]}, "widening_over_the_clean_boundary_A": 0.33, "grains'_slide_from_the_start_A": 0.1, "largest_change_in_a_distance_under_3.5_A_from_the_start_A": 0.36, "guest's_Bader_charge_e": "left out, as the program doubted its basins"}, "notes_on_the_results": {"doubts": ["In r²SCAN and PBEsol and LAK this cell or the clean one lacks the second, refined self-consistent run, so their difference is less sure."]}}], "the_boundary": {"about": "In r²SCAN, for the clean boundary in the periodic bicrystal. A bond joins unlike atoms within 2.88 Å. An atom is disturbed if its neighbours lie, as a root mean square, over a tenth of the shortest bond from their places in either grain.", "lattice_constants_A": [5.316, 5.316, 5.316], "energy_J_m2": 1.024, "excess_volume_A3_per_A2": 0.06, "repeat's_area_A2": 46.9, "the_boundary's_plane_is": "no mirror or glide plane", "disturbed_atoms_per_nm2": 44.8, "net_bonds_missing_per_nm2": -2.1, "shortest_distances_A": {"bicrystal": {"Co–Co": 2.54, "Co–Si": 2.19, "Si–Si": 2.24}, "bulk": {"Co–Co": 3.76, "Co–Si": 2.3, "Si–Si": 2.66}}}, "structure_at_2.13_guests_per_nm2": {"guest's_place_among_the_atoms_between_counted_from_0": 34, "repeat_in_the_plane_A": [[7.5173, 0.0, 0.0], [1.8793, 6.233, 0.0]], "lower_crystal": {"fills_the_heights_below_A": 2.793, "vectors_A": [[-3.7587, 0.0, 0.0], [1.8793, -6.233, 0.0], [1.8793, -2.8332, 1.6027]], "atoms_A": [["Co", 1.877, 0.634, 0.389], ["Si", 1.877, 1.767, 2.392], ["Si", 1.877, 4.033, 6.399]]}, "atoms_between_A": [["Si", 3.756, 3.464, 3.197], ["Si", 7.515, 3.461, 3.192], ["Co", 7.513, 1.192, 3.592], ["Co", 3.759, 1.196, 3.595], ["Si", 5.634, 5.163, 3.996], ["Si", 1.876, 5.161, 3.996], ["Si", 5.636, 0.631, 4.794], ["Si", 1.876, 0.627, 4.774], ["Co", 3.757, 4.593, 5.216], ["Co", 7.512, 4.591, 5.204], ["Si", 7.508, 2.324, 5.586], ["Si", 3.763, 2.322, 5.595], ["Si", 1.871, 4.031, 6.401], ["Si", 5.64, 4.028, 6.413], ["Co", 1.873, 1.745, 6.788], ["Co", 5.639, 1.748, 6.825], ["Si", 7.514, 5.714, 7.18], ["Si", 3.755, 5.731, 7.183], ["Si", 3.749, 1.177, 7.981], ["Si", 7.522, 1.199, 7.994], ["Co", 1.857, 5.169, 8.476], ["Co", 5.648, 5.158, 8.494], ["Si", 1.865, 2.85, 8.722], ["Si", 5.656, 2.864, 8.773], ["Si", 3.778, 4.471, 9.397], ["Si", 7.499, 4.566, 9.593], ["Co", 3.742, 2.269, 10.064], ["Co", 7.545, 2.374, 10.112], ["Si", 7.374, 0.117, 10.417], ["Si", 3.927, -0.007, 10.474], ["Co", 1.977, 4.13, 10.845], ["Si", 1.864, 1.679, 11.067], ["Si", 5.659, 1.751, 11.098], ["Si", 3.684, 2.909, 12.248], ["Sn", 3.87, 5.444, 12.253], ["Co", 7.627, 5.78, 12.27], ["Si", 7.647, 3.426, 12.271], ["Si", 5.697, 1.679, 13.365], ["Si", 1.881, 1.675, 13.415], ["Si", 5.876, 6.181, 13.977], ["Si", 7.451, 0.006, 13.979], ["Co", 7.559, 2.315, 14.34], ["Co", 3.78, 2.207, 14.387], ["Si", 7.591, 4.527, 14.741], ["Si", 3.816, 4.402, 14.972], ["Si", 5.702, 2.806, 15.666], ["Si", 1.906, 2.823, 15.677], ["Co", 1.934, 5.12, 15.922], ["Co", 5.71, 5.086, 15.921], ["Si", 7.575, 1.145, 16.419], ["Si", 3.806, 1.112, 16.448], ["Si", 7.575, 5.65, 17.218], ["Si", 3.82, 5.668, 17.223], ["Co", 5.694, 1.68, 17.61], ["Co", 1.93, 1.695, 17.621], ["Si", 1.935, 3.976, 18.0], ["Si", 5.701, 3.963, 18.0], ["Si", 7.568, 2.259, 18.828], ["Si", 3.817, 2.261, 18.826], ["Co", 3.82, 4.53, 19.199], ["Co", 7.576, 4.526, 19.205], ["Si", 5.697, 0.561, 19.626], ["Si", 1.934, 0.566, 19.629], ["Si", 5.697, 5.099, 20.416], ["Si", 1.939, 5.098, 20.415], ["Co", 7.573, 1.128, 20.826], ["Co", 3.816, 1.128, 20.821], ["Si", 3.815, 3.399, 21.217], ["Si", 7.576, 3.398, 21.22]], "upper_crystal": {"fills_the_heights_above_A": 21.62, "vectors_A": [[3.7587, 0.0, 0.0], [-1.8793, 6.233, 0.0], [-1.8793, 2.8332, 1.6027]], "atoms_A": [["Co", 7.575, 5.668, 12.805], ["Si", 7.575, 4.534, 14.808], ["Si", 7.575, 2.268, 18.815]]}}, "run_times": ["r²SCAN relaxation between two leads, in our DFT code (121 atoms): 16 s on one H200.", "r²SCAN relaxation of a bicrystal and its third vector, in our DFT code, 2 runs (90 to 180 atoms): 85 to 202 s each on 32 vCPUs (Intel Xeon).", "r²SCAN relaxation of a bicrystal and its third vector, in our DFT code, 2 runs (90 to 180 atoms): 11 to 14 s each on one H200.", "r²SCAN relaxation between two leads, in our DFT code (242 atoms): 352 s on 32 vCPUs (AMD EPYC).", "r²SCAN transmission in our DFT code (362 atoms): 368 s on one H100.", "PBEsol transmission in our DFT code, 2 runs (181 to 362 atoms): 116 to 308 s each on one H100.", "LAK transmission in our DFT code (362 atoms): 417 s on one H100.", "r²SCAN transmission in our DFT code, 2 runs (181 atoms): 1,387 to 1,841 s each on 32 vCPUs (AMD EPYC, Intel Xeon).", "PBEsol transmission in our DFT code (181 atoms): 5,811 s on 32 vCPUs (Intel Xeon).", "LAK transmission in our DFT code, 2 runs (181 atoms): 3,603 to 3,809 s each on 32 vCPUs (AMD EPYC, AMD EPYC 9755).", "r²SCAN relaxation between two leads, in our DFT code (121 atoms): 15 s on one H100."]}